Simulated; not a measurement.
{"formula": "Sc8CoNi2", "space_group": "C2/m", "property": "surface energy and work function", "of": {"face": "(0 1 0)", "termination": "Sc8CoNi2, with Sc8CoNi2 at 2.34 Å beneath it as cut"}, "method": {"name": "r²SCAN on a slab", "program": "dft", "known_error": "In our r²SCAN tests on four faces of Fe and Ni, work functions were 0.25 to 1.0 eV too low, and Fe's mean surface energy matched measurement; other magnets' are untested."}, "notes": ["The slab was started in the crystal's magnetic order, and no other was tried at the face.", "The surface stress is rough: in our test on one face of a metal, it went from 0.8 to 1.9 N/m with the mesh and the thickness.", "The moments are sizes, for each element's outermost atoms, however deep those lie. Each is within a sphere whose radius is about 0.4 of its atom's shortest bond, so a change in that bond at the face changes the value by that alone.", "The cut breaks 26.2 Sc–Sc (3.07 to 3.53 Å), 13.1 Sc–Ni (2.88 to 3.02 Å) and 4.4 Sc–Co (2.79 Å) bonds per nm², for the two new faces together.", "The slab is bare and stoichiometric. A learned potential (PET-OMat) chose its cut and starting positions, from which r²SCAN relaxed it. A reconstruction may have been missed, and no other thickness was tried.", "The remaining notes are on the crystal's structure and ground state.", "r²SCAN puts the magnetic metals Cr, Fe and Co too low in energy beside many of their compounds, so one that has been made can seem unstable, most of all where that element is among its competing phases.", "r²SCAN can give a metal moments that are too large, or that the real one lacks, and can choose the wrong order."], "caution": "The crystal's structure or ground state is in some doubt; see the notes after the results.", "values": {"surface_energy_J_per_m2": 1.36, "work_function_eV": 3.51, "tensile_surface_stress_averaged_over_directions_N_per_m": 1.1, "outer_atoms_move_out_from_slab_middle_A": {"Sc": {"least": -0.1, "greatest": 0.25}, "Co": -0.49, "Ni": -0.43}, "moment_within_spheres_of_topmost_atoms_μB": {"Co": 0.12}, "their_moment_within_spheres_in_the_crystal_μB": {"Co": 1.08}}, "structure": {"cell": {"a": 15.629, "b": 4.671, "c": 6.19, "beta": 108.97}, "sites": [["Sc", "4i", 0.0968, 0, 0.4467], ["Sc", "4i", 0.1696, 0, 0.9714], ["Sc", "4i", 0.3036, 0, 0.6923], ["Sc", "4i", 0.4676, 0, 0.2068], ["Co", "2a", 0, 0, 0], ["Ni", "4i", 0.318, 0, 0.304]], "relaxed_in": "r²SCAN", "starting_structure": "a calculated one from the Alexandria database", "slab": {"atoms": 55, "thickness_A": 11.7, "surface_cell": {"a": 6.19, "b": 14.82, "gamma": 85.7}}}, "ground_state": {"method": "r²SCAN", "program": "dft", "energy_above_hull_meV_per_atom": 3, "magnetic_order": "ferrimagnetic", "kind_of_order_is_decided_in_this_method": false}, "notes_on_the_results": {"notes": ["The remaining notes are on the crystal's structure and ground state.", "The magnetic order is undecided, since the lowest states are too close to rank with confidence."]}, "run_times": {"this_property": ["The learned potential PET-OMat, first guess at the structure, which DFT may not use (11 atoms): 12 s on 4 vCPUs (AMD EPYC).", "The learned potential PET-OMat, screening and relaxations of candidate slabs, 4 runs (at most 96 atoms): from 44 s (1 face) to 5.7 min (15 faces) on 16 vCPUs, summing to 8.0 min.", "r²SCAN relaxation in a fixed cell, 5 runs (spin-polarised, cell with vacuum): from 5.5 min (22 atoms, 48 k-points, 5 steps) to 32 min (44 atoms, 24 k-points, 11 steps) on 16 vCPUs (Intel Xeon), summing to 62 min.", "r²SCAN single point, 8 runs (spin-polarised): from 3.6 min (22 atoms, 576 k-points) to 34 min (44 atoms, 48 k-points, cell with vacuum) on 16 vCPUs, summing to 89 min.", "r²SCAN single point (11 atoms, 1,008 k-points, spin-polarised): 12 s on one H100 GPU.", "r²SCAN single point (11 atoms, 972 k-points, spin-polarised): 4.7 min on 4 vCPUs (AMD EPYC 9R45).", "Together these used 43 vCPU-hours and 12 s of an H100.", "These runs were for 5 cuts of its faces together."]}}